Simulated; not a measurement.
{"property": "migration barrier, by several methods", "host": "ZrO2", "host_structure": "monoclinic", "defect": "interstitial Li", "charge": 1, "unpaired_electrons": 0, "definition": "The highest point of the lowest path that was found on which the guest can travel without end in at least one direction, counted from the defect's lowest form (a form is a relaxed local minimum), at a fixed charge and spin. As for diffusion in equilibrium, the path needn't pass through that form, though a guest that starts there has to get out of it first. The guest may take a host atom's site while that atom stays beside it (within 3.3 Å for the lowest form, unless the path has a lower one, and about 4.7 Å on the way, or 0.3 Å more in the larger cell). It leaves out the energy to form the defect, and any trapping at others. That path is r²SCAN's, for travel within the (1 0 0) plane. Only this charge was tried. It needn't be the stable one at a given Fermi level.", "in_every_method": "The structures are r²SCAN's, in fixed supercells on the host's r²SCAN lattice, and the other methods' values are at those. A method shares the doubts of those that it builds on. There is no zero-point, thermal or spin–orbit term, and the two functionals have no added dispersion term. The values are for supercells with no spin polarisation, and a state with opposite moments on two parts of the defect can be lower. A charged cell has a uniform background, and no correction, which would nearly cancel in a barrier.", "check_against_measurements": "The only measured barriers of interstitials in oxides were of H, Li and He in TiO₂, SnO₂ and In₂O₃. The methods agreed far better with each other than with those. The search can miss a lower form or path, which no later method would mend, and a measured barrier can include trapping or be along a harder direction.", "methods": [{"method": "r²SCAN", "program": "dft", "how": "Plane-wave PAW DFT, on the host's r²SCAN lattice, with the supercell fixed and all atoms free. Forms were relaxed from many starts and joined by climbing-image elastic bands, in r²SCAN at 420 eV, in 96 sites with one mean-value k-point. The search then went on from its low forms and hops in 240 sites with the Γ point. In all it took 85 relaxations and 53 bands in r²SCAN. r²SCAN's barrier is from single points on the deciding structures, at 520 eV with one mean-value k-point. Those runs were made earlier, and aren't among the times below.", "known_error": "It missed 5 measured barriers in oxides by 0.42 eV on average (at worst 1.16 too low).", "barrier_eV": 1.11}, {"method": "HSE06", "program": "dft", "how": "r²SCAN's value, plus the change from r²SCAN to HSE06 in self-consistent single points, in 96 sites at 520 eV with one mean-value k-point.", "known_error": "It missed 5 measured barriers in oxides by 0.44 eV on average (at worst 1.17 too low).", "barrier_eV": 1.08}, {"method": "RPA+ on r²SCAN's orbitals", "program": "dft", "how": "r²SCAN's value, plus the change from r²SCAN to exact exchange with random-phase correlation and a local short-range correction, evaluated once on r²SCAN's orbitals. That is for the whole cell of 96 sites at 500 eV, without the cores' correlation, at the one k-point (½, ½, 0).", "known_error": "It missed 5 measured barriers in oxides by 0.47 eV on average (at worst 1.16 too low). Another k-point moved its change by up to 0.24 eV in a test with a small gap, and by 0.03 or less in four others.", "barrier_eV": 1.17, "each_run_with_its_scf": ["25.9 minutes on 32 vCPUs, with 25 GiB", "33.1 minutes on 32 vCPUs, with 25 GiB"]}, {"method": "RPA+ on HSE06's orbitals", "program": "dft", "how": "HSE06's value, plus the change from HSE06 to exact exchange with random-phase correlation and a local short-range correction, evaluated once on HSE06's orbitals. That is for the whole cell of 96 sites at 500 eV, without the cores' correlation, at the one k-point (½, ½, 0).", "known_error": "It missed 5 measured barriers in oxides by 0.47 eV on average (at worst 1.16 too low). Other k-points moved its change by up to 0.05 eV in five hops in Si and Ge.", "barrier_eV": 1.18, "each_run_with_its_scf": ["35.9 minutes on 32 vCPUs, with 38 GiB", "35.3 minutes on 32 vCPUs, with 38 GiB"]}, {"method": "CCSD(T) embedded in RPA+", "program": "dft", "how": "The value in RPA+ on HSE06's orbitals, plus the change when coupled cluster with singles, doubles and perturbative triples replaces it for 58 electrons on and around 1 Li, 6 O and 1 Zr, in the same cell and at the same k-point. It keeps about 8 to 11 virtual natural orbitals for each occupied one, with an MP2 correction for more. The rest of the crystal stays in RPA+.", "known_error": "It missed 5 measured barriers in oxides by 0.46 eV on average (at worst 1.13 too low). A larger region or more virtual orbitals moved it by up to 0.03 eV in five simple closed-shell hops.", "barrier_eV": 1.17, "each_run_with_its_scf_and_rpa": ["82.5 minutes on 32 vCPUs, with 41 GiB", "91.5 minutes on 32 vCPUs, with 40 GiB"]}], "warnings_in_those_runs": {"correlation_precision": "With these settings, the correlated method runs partly below double precision."}, "structures": {"about": "r²SCAN's places in the smaller cell, in Å, of the atoms near the change, at the minimum and then at the saddle, where like atoms are paired by nearness. The saddle needn't lie beside the minimum, so the arrows needn't show a single hop, and an atom's periodic image may be nearer to the guest than the place that is shown. A star marks CCSD(T)'s region.", "unit_cell_ang": [[5.154, 0.0, 0.0], [0.0, 5.226, 0.0], [-0.872, 0.0, 5.259]], "supercell_ang": [[-1.744, 0.0, 10.518], [9.436, 0.0, 5.259], [-0.872, 10.451, 5.259]], "atoms": ["Li* 0.00 0.00 0.00 → 0.23 -1.11 -0.65", "O* -0.45 -0.55 -2.00 → -0.50 -0.54 -2.06", "O* 1.83 -0.92 -0.37 → 1.92 -0.91 -0.38", "O* -0.93 -1.44 0.58 → -0.93 -1.50 0.61", "O* -0.37 1.07 1.49 → -0.34 1.11 1.52", "O* 0.06 -3.21 -1.06 → 0.10 -3.07 -1.06", "O* 0.07 1.92 -1.03 → 0.09 2.04 -1.09", "Zr* 0.82 -2.60 0.87 → 0.84 -2.68 1.00", "Zr -1.67 -2.11 -1.35 → -1.80 -2.17 -1.39", "Zr 1.39 0.55 -1.93 → 1.35 0.65 -1.89", "Zr -2.24 0.06 1.35 → -2.10 0.06 1.29", "O 1.47 -1.07 2.24 → 1.49 -1.10 2.27", "O 2.43 1.56 -0.19 → 2.43 1.59 -0.17", "Zr 0.84 2.69 0.84 → 0.82 2.67 0.85", "O -2.77 1.53 -0.12 → -2.76 1.54 -0.14", "O 2.37 -1.04 -3.03 → 2.35 -1.02 -3.01"]}, "run_times": ["r²SCAN single point, in the DFT code, 2 runs (97 atoms): 11 to 12 s each on 16 vCPUs (AMD EPYC).", "HSE06 single point, in the DFT code, 2 runs (97 atoms): 64 to 69 s each on 16 vCPUs (AMD EPYC).", "RPA+ single point on r²SCAN's orbitals, in the DFT code, 2 runs (97 atoms): 1,552 to 1,986 s each on 32 vCPUs (AMD EPYC).", "RPA+ single point on HSE06's orbitals, in the DFT code, 2 runs (97 atoms): 2,121 to 2,157 s each on 32 vCPUs (AMD EPYC).", "CCSD(T) within RPA+ single point on HSE06's orbitals, in the DFT code, 2 runs (97 atoms): 4,952 to 5,489 s each on 32 vCPUs (AMD EPYC)."]}